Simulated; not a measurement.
{"material": "amorphous Al₅₄Hf₄₆ oxynitride with 14% N", "family": "amorphous high-κ oxides", "design": {"base": "Hf", "second": "Al", "second_percent": 54, "third": null, "third_percent": 0, "fourth": null, "fourth_percent": 0, "nitrogen": 14}, "nominal_atomic_percent": {"Al": 20.64, "Hf": 17.58, "N": 8.65, "O": 53.14}, "method": "One cell of this glass, which learned potentials quenched from the melt and DFT then relaxed. One cell's values scatter about the glass's. Springs kept the hot anions from pairing. So fast a quench leaves more disorder than a real glass has, and the composition may really crystallise or unmix. VASP then calculated the cells in r²SCAN+rVV10 at one k-point, without spin. A cell counts as relaxed if no force is over 0.15 eV/Å. A learned potential proposes how the ions follow a strain or a field, and directions in which it slides are pinned. That can leave one cell's modulus a fifth too high. The moduli are Voigt's averages, an upper bound. Neighbours are counted within 1.32 times the cation's usual distance to its three nearest anions, and their means are over the cations. The mean bond length averages each kind of bond's median. The formation energy is from the elements' crystals and molecules, whose runs had their own cutoff and k-meshes, with no correction. The electrons' responses are plain r²SCAN's. The spectrum is of independent electrons on a finer mesh, with the empty bands raised by HSE06's shift. Tauc's line is fitted where α is 30,000 to 200,000 per cm, and no gap is given where it ends well below the cells' lowest transitions. The index is at 633 nm, from ε∞ in a finite field, with that spectrum's dispersion.", "check_against_measurements": {"summary": "Against measurements on dense films and bulk glasses of oxides and oxynitrides, this method's mean error, and its root-mean-square error in a change, were: density 1% low and 5% (45 cases); Young's modulus 18% low and 21% (29 cases); index 1% high and 3% (34 cases); dielectric constant κ 3% low and 37% (76 cases); Tauc gap 13% low and 23% (31 cases, and 1 with no value). Over amorphous materials of all sorts, they were 1% high and 2% for 50 bond lengths, and 1% high and 13% for 53 coordination numbers. No formation energy or thermal conductivity was compared.", "properties": {"density": {"bar": "met", "least_change_taken_as_resolved": "12%"}, "Young's modulus": {"bar": "missed, with an error in a change of 21% (23% among films), against a bar of 11% and 64% for predicting no change", "least_change_taken_as_resolved": "26%"}, "refractive index": {"bar": "missed, with an error in a change of 4.1% among films, against a bar of 3.5% and 19% for predicting no change", "least_change_taken_as_resolved": "7%"}, "dielectric constant κ": {"bar": "missed, with an error in a change of 37% (45% among films), against a bar of 15% and 90% for predicting no change", "least_change_taken_as_resolved": "57%"}, "Tauc gap": {"bar": "missed, with an error in a change of 23%, against a bar of 9% and 39% for predicting no change", "least_change_taken_as_resolved": "26%"}, "mean bond length": {"bar": "missed, with an error in a change of 2.7% among films, against a bar of 2% and 22% for predicting no change", "least_change_taken_as_resolved": "4%"}, "mean coordination number": {"bar": "missed, with an error in a change of 13% (15% among films), against a bar of 10% and 69% for predicting no change", "least_change_taken_as_resolved": "17%"}}}, "atoms_in_the_cell": {"Al": 21, "Hf": 18, "N": 9, "O": 54}, "density_g_per_cm3": 6.69, "youngs_modulus_gpa": 190.128, "mean_coordination": 5.256, "mean_bond_length_angstrom": 1.981, "formation_energy_ev_per_atom": -3.173, "static_dielectric_constant": 14.318, "refractive_index": 1.987, "tauc_gap_ev": 4.37, "bulk_modulus_gpa": 155.473, "shear_modulus_gpa": 73.341, "electronic_dielectric_constant": 3.832, "hse06_gap_between_levels_at_gamma_ev": 4.572, "failures": [], "structure_from_the_learned_potential": {"cubic_cell_side_angstrom": 10.58, "positions_angstrom": {"Al": [[4.274, 3.932, 8.847], [9.871, 6.817, 2.321], [6.576, 0.266, 10.021], [3.489, 9.019, 7.609], [1.771, 1.154, 8.311], [9.683, 9.51, 5.954], [5.699, 6.662, 8.722], [5.073, 1.16, 7.74], [7.604, 6.57, 6.862], [7.908, 8.333, 9.087], [9.05, 0.652, 8.406], [7.372, 5.523, 1.491], [0.723, 5.614, 10.122], [3.862, 1.616, 0.037], [2.508, 5.822, 4.153], [10.231, 3.384, 7.57], [5.66, 7.804, 0.915], [6.533, 9.555, 6.916], [3.508, 6.178, 6.695], [1.387, 8.153, 5.449], [2.93, 6.966, 9.624]], "Hf": [[5.567, 10.345, 2.514], [8.167, 2.663, 1.44], [8.811, 4.544, 4.519], [4.111, 8.226, 4.323], [2.7, 3.076, 6.117], [7.268, 8.008, 4.179], [0.419, 1.324, 4.79], [0.465, 9.221, 9.433], [0.687, 1.381, 0.862], [3.794, 2.21, 3.329], [7.281, 3.617, 8.94], [7.21, 1.293, 4.737], [0.803, 4.157, 2.557], [8.626, 9.518, 1.567], [0.071, 6.349, 7.419], [5.777, 4.602, 4.295], [1.391, 9.371, 2.658], [4.023, 5.081, 1.039]], "N": [[7.668, 4.314, 2.805], [10.139, 8.548, 2.614], [6.527, 9.637, 0.826], [7.421, 6.101, 5.075], [4.219, 6.136, 4.899], [0.868, 2.202, 6.906], [3.939, 7.268, 8.122], [7.542, 10.149, 8.611], [1.065, 7.236, 9.151]], "O": [[4.882, 9.965, 7.527], [2.458, 1.586, 4.727], [2.975, 8.766, 5.95], [1.807, 6.409, 6.191], [2.015, 7.591, 3.868], [4.095, 3.317, 10.509], [8.093, 7.054, 2.114], [4.5, 3.261, 5.108], [3.5, 9.603, 2.972], [7.024, 1.602, 2.637], [10.357, 7.796, 6.024], [9.248, 0.764, 1.238], [4.964, 0.792, 9.56], [10.04, 9.908, 7.645], [7.55, 9.891, 3.38], [3.375, 1.756, 7.574], [2.212, 1.568, 10.028], [5.725, 8.802, 5.282], [6.573, 7.828, 7.607], [6.686, 7.375, 10.047], [0.777, 0.661, 2.826], [8.033, 8.916, 5.852], [3.932, 7.438, 0.433], [7.256, 1.954, 10.314], [0.008, 5.73, 1.113], [1.249, 9.802, 0.661], [8.778, 2.483, 8.094], [10.273, 5.668, 3.619], [2.453, 5.337, 10.236], [2.111, 2.679, 2.028], [1.893, 4.207, 4.538], [9.135, 0.675, 5.363], [5.588, 2.907, 8.187], [9.73, 4.712, 6.464], [3.374, 4.548, 7.441], [6.85, 5.332, 7.879], [2.473, 5.443, 2.388], [5.196, 0.918, 4.152], [7.248, 3.247, 5.157], [0.097, 4.632, 8.792], [10.548, 0.854, 9.449], [5.609, 8.18, 2.826], [10.149, 2.973, 3.92], [6.459, 0.841, 6.516], [8.889, 7.079, 8.061], [2.134, 9.928, 8.351], [4.318, 1.134, 1.64], [9.236, 8.721, 10.293], [4.722, 3.919, 2.668], [0.7, 9.808, 4.99], [10.233, 3.111, 1.163], [5.041, 5.294, 9.635], [5.717, 6.05, 1.566], [7.783, 4.449, 0.125]]}}, "structure_relaxed_by_dft": {"cubic_cell_side_angstrom": 10.578, "positions_angstrom": {"Al": [[4.284, 3.927, 8.842], [9.871, 6.823, 2.343], [6.58, 0.276, 10.019], [3.484, 9.02, 7.608], [1.766, 1.15, 8.313], [9.689, 9.512, 5.956], [5.7, 6.66, 8.729], [5.076, 1.154, 7.735], [7.604, 6.571, 6.861], [7.901, 8.335, 9.08], [9.053, 0.652, 8.395], [7.382, 5.546, 1.478], [0.714, 5.616, 10.124], [3.86, 1.612, 0.036], [2.498, 5.812, 4.162], [10.233, 3.388, 7.572], [5.659, 7.805, 0.927], [6.525, 9.551, 6.902], [3.509, 6.179, 6.694], [1.385, 8.143, 5.442], [2.928, 6.959, 9.627]], "Hf": [[5.549, 10.345, 2.51], [8.171, 2.679, 1.433], [8.819, 4.532, 4.524], [4.112, 8.218, 4.323], [2.718, 3.066, 6.119], [7.278, 8.01, 4.172], [0.421, 1.327, 4.794], [0.458, 9.225, 9.439], [0.688, 1.379, 0.867], [3.781, 2.21, 3.323], [7.286, 3.612, 8.939], [7.216, 1.276, 4.717], [0.804, 4.16, 2.555], [8.618, 9.516, 1.57], [0.072, 6.349, 7.419], [5.793, 4.59, 4.26], [1.389, 9.381, 2.68], [4.025, 5.078, 1.035]], "N": [[7.677, 4.329, 2.792], [10.123, 8.561, 2.64], [6.526, 9.633, 0.822], [7.411, 6.099, 5.071], [4.22, 6.125, 4.899], [0.872, 2.199, 6.902], [3.942, 7.269, 8.125], [7.541, 10.155, 8.607], [1.067, 7.236, 9.144]], "O": [[4.879, 9.962, 7.524], [2.46, 1.579, 4.733], [2.973, 8.75, 5.952], [1.802, 6.399, 6.183], [2.014, 7.586, 3.859], [4.09, 3.312, 10.501], [8.085, 7.086, 2.129], [4.501, 3.261, 5.086], [3.487, 9.605, 2.972], [7.03, 1.62, 2.637], [10.357, 7.798, 6.026], [9.239, 0.768, 1.222], [4.966, 0.792, 9.559], [10.043, 9.906, 7.647], [7.547, 9.901, 3.371], [3.377, 1.755, 7.578], [2.209, 1.559, 10.03], [5.725, 8.8, 5.283], [6.579, 7.832, 7.618], [6.691, 7.37, 10.059], [0.769, 0.673, 2.835], [8.036, 8.909, 5.847], [3.931, 7.426, 0.44], [7.249, 1.967, 10.309], [0.008, 5.751, 1.123], [1.234, 9.802, 0.677], [8.779, 2.48, 8.088], [10.279, 5.668, 3.63], [2.443, 5.336, 10.249], [2.108, 2.673, 2.024], [1.887, 4.191, 4.543], [9.14, 0.666, 5.369], [5.595, 2.903, 8.178], [9.724, 4.714, 6.469], [3.386, 4.546, 7.438], [6.853, 5.333, 7.886], [2.48, 5.433, 2.398], [5.202, 0.92, 4.138], [7.254, 3.239, 5.128], [0.106, 4.626, 8.794], [10.549, 0.855, 9.444], [5.61, 8.184, 2.834], [10.137, 2.97, 3.924], [6.45, 0.843, 6.497], [8.894, 7.088, 8.059], [2.13, 9.923, 8.355], [4.308, 1.127, 1.635], [9.229, 8.723, 10.29], [4.719, 3.902, 2.643], [0.711, 9.806, 4.985], [10.236, 3.118, 1.164], [5.04, 5.292, 9.638], [5.72, 6.049, 1.586], [7.786, 4.462, 0.119]]}}, "run_times": ["melt and quench on the learned potential PET-MAD-S 1.6 (with VASP's single points, to correct its pressure), 6 runs (97 to 102 atoms): 4,906 to 5,491 s each on 4 vCPUs (AMD EPYC).", "r²SCAN+rVV10 relaxation in VASP, 6 runs (97 to 102 atoms): 179 to 597 s each on 16 vCPUs (AMD EPYC, Intel Xeon).", "r²SCAN response to a field in VASP, 4 runs (97 to 102 atoms): 726 to 1,100 s each on 16 vCPUs (AMD EPYC, Intel Xeon).", "r²SCAN+rVV10 force constants in VASP, 4 runs (97 to 102 atoms): 392 to 576 s each on 16 vCPUs (AMD EPYC).", "r²SCAN+rVV10 elastic constants in VASP, 6 runs (97 to 102 atoms): 635 to 1,120 s each on 16 vCPUs (AMD EPYC).", "HSE06 levels in VASP, 4 runs (97 to 102 atoms): 131 to 194 s each on 16 vCPUs (AMD EPYC, Intel Xeon).", "r²SCAN optical spectrum in VASP, 4 runs (97 to 102 atoms): 330 to 740 s each on 16 vCPUs (AMD EPYC, Intel Xeon)."]}